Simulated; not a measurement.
{"formula": "YVO4", "space_group": "I4_1/amd", "property": "relaxed structure and ground state", "method": {"name": "PBE0", "program": "dft", "in_general": "The crystal is relaxed with density functional theory in a plane-wave PAW code, using PBE0, a hybrid functional with a quarter of exact exchange, with spin. DFT starts from a learned potential's guess (PET-MAD or PET-OMat) where that lies near the starting structure, and from the starting structure too where the guess goes far. A few collinear magnetic orders are tried wherever a moment survives, and the relaxation keeps the starting symmetry unless such an order lowers it. All this is at 0 K, for perfectly ordered crystals, without zero-point energy, spin–orbit coupling, a Hubbard U or long-range dispersion forces. Here r²SCAN relaxes each crystal first and searches its magnetic orders. PBE0 then relaxes it again on a coarser k-mesh, and its energy is corrected to the usual mesh by the change that r²SCAN shows between the two. In HSE06, where we tested it, that leaves an error of about 2 meV per atom in an insulator, and up to 20 in a metal. Where both functionals give a crystal no moments and a gap of over 0.15 eV, and r²SCAN shows that the coarser mesh displaces its structure, that is corrected in the same way."}, "structure": {"origin_choice": 2, "cell": {"a": 7.122, "c": 6.263}, "sites": [["Y", "4a", 0, 0.75, 0.125], ["V", "4b", 0, 0.25, 0.375], ["O", "16h", 0, 0.067, 0.2021]], "relaxed_in": "PBE0", "starting_structure": "a measured one from the Crystallography Open Database", "before_relaxation": {"space_group": "I4_1/amd", "origin_choice": 2, "cell": {"a": 7.118, "c": 6.289}, "sites": [["Y", "4a", 0, 0.75, 0.125], ["V", "4b", 0, 0.25, 0.375], ["O", "16h", 0, 0.0658, 0.2008]]}}, "values": {"volume_Å3_per_atom": 13.24, "density_g_per_cm3": 4.26, "band_gap_eV": 5.36, "least_direct_gap_eV": 5.36, "magnetic_order": "none"}, "measured": ["Measured at an unlisted temperature: a = 7.118 Å and c = 6.289 Å (Chakoumakos et al., Journal of Solid State Chemistry, 1994; COD 9009764). The relaxed volume is 0.3% smaller. In the measured cell, the relaxed fractional coordinates put every atom within 0.02 Å of its measured place."], "notes_on_the_results": {"notes": ["Relaxed YVO₄: space group I4_1/amd, 12 atoms in the primitive cell, 13.24 Å³ per atom, 4.26 g/cm³", "Neighbours: Y has 8 O (4 at 2.31 and 4 at 2.43 Å) [distorted YO₈ triangular dodecahedron]. V has 4 O at 1.69 Å [VO₄ tetrahedron, angles 101 to 114°]. O has 1 V at 1.69 Å and 2 Y at 2.31 and 2.43 Å. The shortest Y–V distance is 3.13 Å, Y–Y 3.89 Å and V–V 3.89 Å.", "Formation energy: −3.177 eV per atom, from hcp Y (space group P6_3/mmc, ferromagnetic in the lowest state that our search found in PBE0, unlike the real metal), bcc V (space group Im-3m) and O₂ molecules.", "Magnetism: no moments.", "r²SCAN had relaxed the crystal to 13.31 Å³ per atom.", "Band gap (PBE0): 5.36 eV, direct, at Γ. On this structure r²SCAN's gap is 3.43 eV, and direct."]}, "run_times": {"this_calculation": ["r²SCAN single point, 4 runs (12 atoms): from 4 s (3×3×3 k-mesh) to 13 s (256 k-points) on 4 vCPUs, summing to 37 s.", "r²SCAN relaxation (12 atoms, 4×4×4 k-mesh, 5 steps): 21 s on 4 vCPUs (AMD EPYC).", "PBE0 relaxation (12 atoms, 3×3×3 k-mesh, 5 steps): 39 s on 16 vCPUs (AMD EPYC).", "r²SCAN single point with band energies, 3 runs (12 atoms, 4×4×4 k-mesh): from 3 s (bands at 10 k-points) to 7 s (bands at 60 k-points) on 4 vCPUs, summing to 15 s.", "PBE0 single point with band energies (12 atoms, 32 k-points, bands at 1 k-point): 12 s on 16 vCPUs (AMD EPYC).", "Together these used 18 vCPU-minutes."]}}